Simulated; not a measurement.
{"series": "As in place of the Si on the dangling bonds in a stack of SiO₂ on strained Si₀.₅Ge₀.₅(001)", "what_changes": "the site", "about": "These values are gathered from the members' own records, and the series may have further members that aren't given here. A pair of members is compared in the methods that have both. The methods disagree on it if two put it in opposite orders, each by more than any stated margin, and it's otherwise too close to tell if one is within that margin. Signs are counted likewise. A percentage is null where the mean size is within the margin. Agreement between methods doesn't show that they're right.", "quantities": [{"quantity": "the energy that passivation takes up, in eV, with atoms exchanged with their elements and the Fermi level at mid-gap in Si₀.₅Ge₀.₅", "methods_and_checks": ["Plane-wave PAW DFT, with waves that fade out about a cutoff of 510 eV and end at 561, the one k-point (¼, ¼, ¼) and 0.01 eV of Gaussian smearing. The meta-GGA r²SCAN and the screened hybrid HSE06 each relaxed all the atoms, at a fixed lattice. The learned potential PET-MAD proposed the forms. Each defect is in its lowest held charge, and a group such as OH is whole unless a note says otherwise. A layer's band edges are calculated apart, in the same functional on a k-mesh, and lined up by the potential at its inner atoms. They are the bulk material's, and lack a thin layer's confinement, though a monolayer's are those of the lone sheet. A crystal's have r²SCAN's shift from spin–orbit coupling, which nothing else has, and a glass's lie in the tails of its bands. Against 10 measured activation energies of H₂'s reaction with dangling bonds and of the H's loss, with zero-point terms, HSE06 was 0.35 eV off on average (16% of their size). That missed our marks, but beat predicting no change between like cases. The others' mean misses were: HISS 0.36 eV (17%), r²SCAN 0.39 eV (18%). At the Si and Ge of a channel, its barriers counted from H₂ in the gas were on average 0.33 eV too low (21%), and its energies to free an H atom 0.48 eV too high (18%). Some of the measured barriers count from H₂ dissolved in the oxide, which could move that first error by 0.1 eV (6%) either way. Those are all in Si, SiGe, SiC or SiO₂, and no other material's, passivant's or step's energy was checked. r²SCAN's anharmonic X–H stretches were on average 2.6% from 12 measured ones, some of them on free surfaces. That failed our check, as it did no better between like cases than predicting no change. Against 10 measured levels of dangling bonds at Si and SiC under SiO₂, HSE06 was 0.58 eV off on average (28% of the gap). That failed our check, as it did no better between like cases than predicting no change. On Si its +1/0 levels were on average 0.31 eV too low (28%), and its 0/−1 levels 0.13 eV too high (12%). On SiC those of a C adatom over a second-layer C, which may not be the measured centre, were 2.01 eV too high (62%). Against 46 measured levels of main-group defects in bulk crystals, placed in the middle of such stacks' channels, HSE06 gave a value for 43, and was 0.13 eV off on average (7% of the gap). That missed our marks, but beat predicting no change between like cases. Against 24 measured levels of transition metals placed likewise, HSE06 was 0.18 eV off on average (13% of the gap). That passed our check. Against 9 measured levels in insulators, which are less surely assigned, HSE06 gave a value for 7, and was 0.54 eV off on average (8% of the insulator's calculated gap), mostly too low. That missed our marks, but beat predicting no change between like cases. Against 36 measured valence offsets at insulators, HSE06 was 0.73 eV off on average (36% of their size), mostly too low. That missed our marks, but beat predicting no change between like cases. HSE06's isotropic hyperfine couplings were a median of 22% from 9 measured ones. That missed our marks, but beat predicting no change between like cases. For SiO₂ on strained Si₀.₅Ge₀.₅(001), the HSE06 barrier for electrons from Si₀.₅Ge₀.₅ into amorphous SiO₂, as a mean over its interfaces, is 0.70 eV (23%) under one laboratory's measurement. On SiO₂ on strained Si₀.₅Ge₀.₅(001): The disorder of so small a cell leaves a built-in field of about 0.5 V/nm in the film, in HSE06, which shifts its levels with depth."], "members": [{"member": "a dangling bond on Si, backed by three O, at H113, 3.2 Å into the amorphous SiO₂ from interface 2, strained Si₀.₅Ge₀.₅(001) under SiO₂", "HSE06": 1.77, "HISS": 1.97, "r²SCAN": 1.96}, {"member": "a dangling bond on Si, backed by two Si and one Ge, at H110, 0.8 Å into the Si₀.₅Ge₀.₅ from interface 2, strained Si₀.₅Ge₀.₅(001) under SiO₂", "HSE06": -1.38, "HISS": -1.43, "r²SCAN": -1.34}], "agreement": {"margin": 0.05, "all methods": {"on_each_member's_sign": {"agree": 2, "disagree": 0}, "on_each_pair's_order": {"agree": 1, "disagree": 0}}, "HISS against HSE06": {"on_each_member's_sign": {"agree": 2, "disagree": 0}, "on_each_pair's_order": {"agree": 1, "disagree": 0}, "mean_difference": 0.075, "mean_absolute_difference_as_percent_of_the_mean_size": 7.9, "mean_absolute_difference_in_changes_between_members_as_percent_of_their_mean_size": 7.9}, "r²SCAN against HSE06": {"on_each_member's_sign": {"agree": 2, "disagree": 0}, "on_each_pair's_order": {"agree": 1, "disagree": 0}, "mean_difference": 0.115, "mean_absolute_difference_as_percent_of_the_mean_size": 7.3, "mean_absolute_difference_in_changes_between_members_as_percent_of_their_mean_size": 4.8}}}]}